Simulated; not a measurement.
{"formula": "C3H5N3O8", "space_group": "Cmc2_1", "property": "orbital make-up of the electronic states", "method": {"name": "r²SCAN+rVV10, with Löwdin's projections of the states", "program": "our DFT code", "known_error": "In our tests on 61 crystals, our DFT code and VASP agreed within 0.05 eV on a centre and 1 point on a share nine times in ten, but another choice of orbitals often changes a share by 10 to 60% of itself, and typically moves a centre by 0.1 eV, or by 0.3 for an early metal's d and 0.7 for a metal's p."}, "notes": ["Our DFT code projects the states on free atoms' orbitals, made orthogonal by Löwdin's method, and our own script averages over energy, so counts and shares are approximate.", "A shell's centre is the mean energy of the middle 80% of its filled states, over all its element's atoms, and its marks are the means around their 10% and 90% points. Its count includes its share of the bonds, so a formally empty shell has one too.", "What a shell has below the lowest energy that is counted, as in the 2s bands of N, O and F, is left out, so its count can be short.", "Energies are from the valence-band top, and states are counted down to −12 eV. A shell may have gaps between its marks, so its centre is a mean and needn't be a level. Weight in a distant band can pull a mark far out, and the centre too.", "The shares of the highest filled and the lowest empty state are means over any states that are degenerate with them. Those within 0.3 eV can differ, since a flatter band nearby can outweigh that state.", "The rest of the states lies in shells that aren't named, such as most elements' outer s, or in no orbital, as between the atoms.", "The remaining notes are on the crystal's structure and ground state.", "In a crystal of molecules, the gap in r²SCAN+rVV10 was typically 35 to 45% narrower than by G₀W₀ in our tests."], "values": {"filled_shells": {"C 2p": {"electrons_per_atom": 2.8, "centre_eV": -4.62, "lower_mark_eV": -8.9, "upper_mark_eV": -1.2}, "H 1s": {"electrons_per_atom": 0.7, "centre_eV": -4.56, "lower_mark_eV": -9.1, "upper_mark_eV": -1.4}, "O 2p": {"electrons_per_atom": 4.3, "centre_eV": -2.9, "lower_mark_eV": -7.8, "upper_mark_eV": -0.4}, "N 2p": {"electrons_per_atom": 1.9, "centre_eV": -7.23, "lower_mark_eV": -9.6, "upper_mark_eV": -5.3}}, "shares_within_0.3_eV_of_the_valence_band_top_percent": {"O 2p": 88, "C 2p": 7, "H 1s": 2, "N 2p": 1, "the rest": 2}, "shares_within_0.3_eV_of_the_conduction_band_bottom_percent": {"O 2p": 54, "N 2p": 39, "C 2p": 3, "H 1s": 1, "the rest": 3}, "shares_of_the_highest_filled_state_percent": {"O 2p": 82, "C 2p": 12, "H 1s": 2, "N 2p": 1, "the rest": 2}, "shares_of_the_lowest_empty_state_percent": {"O 2p": 53, "N 2p": 39, "C 2p": 3, "H 1s": 1, "the rest": 4}}, "structure": {"cell": {"a": 13.913, "b": 9.367, "c": 5.669}, "sites": [["C", "4a", 0, 0.2282, 0], ["C", "8b", 0.088, 0.3018, 0.1023], ["H", "4a", 0, 0.1133, 0.0277], ["H", "8b", 0.0888, 0.4142, 0.054], ["H", "8b", 0.087, 0.2917, 0.2935], ["O", "4a", 0, 0.1443, 0.6097], ["O", "4a", 0, 0.3728, 0.6627], ["O", "8b", 0.1587, 0.0668, 0.2616], ["O", "8b", 0.177, 0.2497, 0.0093], ["O", "8b", 0.2088, 0.4064, 0.5618], ["N", "4a", 0, 0.2496, 0.7353], ["N", "8b", 0.2115, 0.1243, 0.1238]], "relaxed_in": "r²SCAN+rVV10", "starting_structure": "a measured one from the Crystallography Open Database"}, "ground_state": {"method": "r²SCAN+rVV10", "program": "our DFT code", "energy_above_hull_meV_per_atom": 747, "magnetic_order": "none"}, "notes_on_the_results": {"notes": ["The remaining notes are on the crystal's structure and ground state.", "Its volume ends 7% smaller than in the measured structure from which it began. The calculation leaves out thermal and zero-point expansion."]}, "run_times": {"this_property": ["Our DFT code, r²SCAN+rVV10 single point with density of states (38 atoms, 80 k-points, 490-point k-mesh for the density of states): 2.0 min on 16 vCPUs (Intel Xeon)."]}}